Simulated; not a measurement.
{"guest": "Mo", "face": "CoSi₂(110)", "about": "Mo in place of Si, from the face inwards. That bears on whether it gathers at the face of a growing film of CoSi2, or is buried in it. The face was cut from the crystal with a = 5.35 Å, with Co and Si outermost.", "method": "Plane-wave PAW DFT in VASP 6.6.1, with its usual datasets at 450 eV. rev-vdW-DF2 made the structures, from the proposals of the learned potential PET-MAD. RPBE, BEEF-vdW and r²SCAN+rVV10 are single points on those, with all lengths scaled to each one's own lattice. The face is an ideal one, in a small cell with no other defect, and energies are electronic unless they say otherwise. The slab is Co24Si48, 9.5 Å thick with its lowest 24 atoms held, in a cell of 0.81 nm² by 23 Å. Its k-mesh is 2×2 shifted for structures and 4×4 shifted for energies, which are extrapolated from a Gaussian smearing of 0.2 eV, and have a dipole correction. The slab's runs have no spin, and each state was tested for a magnet from one start in rev-vdW-DF2. Against rev-vdW-DF2's, lengths are +0.7% in RPBE, +0.2% in BEEF-vdW, -0.7% in r²SCAN+rVV10. The guest is counted from solid Mo, and the atom that it replaces from solid Si, which needn't be in equilibrium with this compound.", "search": "One Si atom was replaced in each of 3 of its planes. At each site, PET-MAD relaxed 32 starts up to 1.5 Å off the site, and DFT the lowest one or two that stayed within 2.4 Å of it and left the other atoms on theirs. Any structure in which whole planes of the film had slid was set aside, even if lower, since these values are for the unfaulted film. The guest may be lower between the atoms, on top of the face, or where a neighbour has filled the site, none of which is sought here, and nor is any barrier.", "known_errors": ["Our check against measurements, mostly quoted ones, had only lone atoms in pure metals, with no halogen and only two on a lattice site. It added the interstitials' zero-point energies. For the deepest H's energy against the enthalpy of solution in the bulk, in 14 cases (H), rev-vdW-DF2 was off by a mean 0.11 eV (24% of their mean size), and by 21% in the changes between them, which met our mark. The first figure is 42% in RPBE, 52% in BEEF-vdW and 23% in r²SCAN+rVV10. For the face's state against the deepest, beside the enthalpy of segregation, in 15 cases (C, S, Si and H), rev-vdW-DF2 was off by a mean 0.29 eV (23% of their mean size), and by 56% in the changes between them, which missed our mark. The first figure is 25% in RPBE, 25% in BEEF-vdW and 30% in r²SCAN+rVV10. Those on a lattice site were off by 0.70 eV (50%) and 0.75 eV (79%), against measurements that we had marked beforehand as weak.", "In random samples, the differences between a case's states and tops moved by a mean 0.01 eV (1% of their mean size) and at most 0.10 eV, in 174 cases, with two more k-points each way in rev-vdW-DF2. Lone atoms' formation energies then moved by a mean 0.01 eV (1% of their mean size) and at most 0.14 eV, in 171 cases. The Bader charges' grid wasn't tested.", "Our DFT code, a second code with its own datasets, differed on the energies between states and tops by a mean 0.02 eV (1% of their mean size) and at most 0.14 eV, in 122 cases, and in r²SCAN+rVV10 by a mean 0.02 eV (1% of their mean size) and at most 0.15 eV, in 122 cases. It didn't repeat the formation energies.", "On lattice sites, a larger slab moved those differences in rev-vdW-DF2 by a mean 0.11 eV (13% of their mean size) and at most 0.53 eV, in 18 cases, and the formation energies by a mean 0.09 eV (5% of their mean size) and at most 0.59 eV, in 20 cases.", "Between the atoms, a larger slab moved those differences in rev-vdW-DF2 by a mean 0.08 eV (4% of their mean size) and at most 0.37 eV, in 9 cases, and the formation energies by a mean 0.05 eV (4% of their mean size) and at most 0.20 eV, in 9 cases.", "With three times the starts, on the same potential, 1 of 119 states and 1 of 15 tops were new or over 0.05 eV lower."], "sites": [{"site_under_the_outermost_atoms_Å": 0.0, "the_guest_lies": "beside or over the vacancy, rather than in it", "formation_energy_eV": {"rev-vdW-DF2": 1.4, "RPBE": 1.11, "BEEF-vdW": 1.11, "r²SCAN+rVV10": 1.4, "range": "0.29 eV, 23% of their mean size", "signs": "agree"}, "energy_over_that_at_3.8_Å_eV": {"rev-vdW-DF2": 0.66, "RPBE": 0.41, "BEEF-vdW": 0.33, "r²SCAN+rVV10": 0.53, "range": "0.33 eV, 68% of their mean size", "signs": "agree"}, "in_rev-vdW-DF2": {"move_off_the_site_Å": 2.31, "height_over_the_clean_face's_outermost_atoms_Å": 0.07, "nearest_neighbours_Å": {"Si": [2.42, 2.45, 2.45, 2.47, 2.52], "Co": [2.67, 2.67, 2.67, 2.77]}, "bader_charge_e": 0.26, "largest_move_of_a_film_atom_Å": 0.25, "it_and_its_neighbours_Å": "Mo 0.00 0.00 0.07; Si -0.86 2.26 0.13; Si 0.78 -2.32 0.08; Si 0.86 1.14 -1.92; Si -0.84 -1.23 -1.90; Si -2.52 -0.05 0.10; Co 1.57 2.15 0.01; Co -1.54 1.02 -1.84; Co 1.57 -1.09 -1.79; Co -1.62 -2.24 0.01"}}, {"site_under_the_outermost_atoms_Å": 1.9, "the_guest_lies": "in the site", "formation_energy_eV": {"rev-vdW-DF2": 0.62, "RPBE": 0.58, "BEEF-vdW": 0.64, "r²SCAN+rVV10": 0.72, "range": "0.14 eV, 22% of their mean size", "signs": "agree"}, "energy_over_that_at_3.8_Å_eV": {"rev-vdW-DF2": -0.12, "RPBE": -0.12, "BEEF-vdW": -0.14, "r²SCAN+rVV10": -0.15, "range": "0.03 eV, 23% of their mean size", "signs": "agree"}, "in_rev-vdW-DF2": {"move_off_the_site_Å": 0.07, "height_over_the_clean_face's_outermost_atoms_Å": -1.8, "nearest_neighbours_Å": {"Co": [2.3, 2.34, 2.34, 2.39], "Si": [2.69, 2.69, 2.69, 2.73, 2.74, 2.74]}, "bader_charge_e": 0.69, "largest_move_of_a_film_atom_Å": 0.14, "it_and_its_neighbours_Å": "Mo 0.00 0.00 -1.80; Co -0.78 -1.10 0.06; Co -0.76 2.21 -1.93; Co 2.34 0.02 -1.93; Co -0.78 -1.10 -3.77; Si -1.55 -2.19 -1.84; Si 1.63 -1.05 0.06; Si -1.53 1.19 0.06; Si 1.57 2.23 -1.85; Si -1.53 1.10 -3.79; Si 1.54 -1.08 -3.79"}}, {"site_under_the_outermost_atoms_Å": 3.8, "the_guest_lies": "in the site", "formation_energy_eV": {"rev-vdW-DF2": 0.74, "RPBE": 0.7, "BEEF-vdW": 0.78, "r²SCAN+rVV10": 0.87, "range": "0.17 eV, 22% of their mean size", "signs": "agree"}, "in_rev-vdW-DF2": {"move_off_the_site_Å": 0.06, "height_over_the_clean_face's_outermost_atoms_Å": -3.74, "nearest_neighbours_Å": {"Co": [2.32, 2.34, 2.34, 2.35], "Si": [2.69, 2.7, 2.72, 2.72, 2.72, 2.72]}, "bader_charge_e": 0.68, "largest_move_of_a_film_atom_Å": 0.09, "it_and_its_neighbours_Å": "Mo 0.00 0.00 -3.74; Co -0.78 -1.11 -1.86; Co 2.34 0.00 -3.76; Co -0.78 2.21 -3.76; Co -0.77 -1.09 -5.67; Si -1.55 -2.19 -3.77; Si 1.56 2.21 -3.78; Si 1.58 -1.09 -1.82; Si -1.55 1.13 -1.82; Si 1.56 -1.08 -5.69; Si -1.54 1.11 -5.69"}}], "run_times": ["rev-vdW-DF2 single points on a crystal at several volumes in VASP, 3 runs (1 to 3 atoms): 353 to 395 s each on 16 vCPUs (AMD EPYC).", "RPBE single points on a crystal at several volumes in VASP, 3 runs (1 to 3 atoms): 23 to 37 s each on 16 vCPUs (AMD EPYC).", "BEEF-vdW single points on a crystal at several volumes in VASP, 3 runs (1 to 3 atoms): 395 to 445 s each on 16 vCPUs (AMD EPYC).", "r²SCAN+rVV10 single points on a crystal at several volumes in VASP, 3 runs (1 to 3 atoms): 94 to 367 s each on 16 vCPUs (AMD EPYC).", "a search with the learned potential PET-MAD, 4 runs (72 atoms): 59 to 102 s each on 16 vCPUs (AMD EPYC, Intel Xeon).", "rev-vdW-DF2 relaxation of a slab in VASP, with the learned potential PET-MAD choosing the steps, 6 runs (72 atoms): 308 to 681 s each on 16 vCPUs (AMD EPYC).", "rev-vdW-DF2 single point on a slab in VASP, with Bader's charges by critic2, 4 runs (72 atoms): 415 to 645 s each on 16 vCPUs (AMD EPYC, Intel Xeon).", "RPBE, BEEF-vdW and r²SCAN+rVV10 single points on a slab in VASP, 4 runs (72 atoms): 2,186 to 5,088 s each on 16 vCPUs (AMD EPYC, Intel Xeon).", "rev-vdW-DF2 test for spin in VASP, 4 runs (72 atoms): 785 to 2,227 s each on 16 vCPUs (AMD EPYC, Intel Xeon)."]}